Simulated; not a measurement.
{"subject": "Diffusion of one Na adatom on bare tetragonal W₂N(001), of the β-Mo₂N type", "series": ["Adatoms on bare tetragonal W₂N(001), of the β-Mo₂N type, in which the adatom changes", "Na adatoms on bare faces of compounds and semiconductors, in which the substrate changes"], "substrate": "The cell has W₆₄N₃₂ and one adatom, in 12.10 × 12.10 Å at 90°, and is 21.8 Å high. The slab was cut from the bulk crystal, with 4 atomic layers. The lowest 2 are held at the bulk's places. The best arrangements from annealing with the learned potential PET-MAD-S were at most 0.01 eV lower in DFT. Its lattice constants are r²SCAN+rVV10's. This ordered crystal is a model of the cubic phase, whose N atoms are disordered. So a structure in which the slab's atoms have moved far can count some of that gain as binding. The clean slab was relaxed in each semilocal method, also from one random shake, which found nothing lower by over 0.02 eV.", "method": {"rev-vdW-DF2": "Plane-wave PAW in the DFT code, with a cutoff of 510 eV (the middle of a smooth one), 3 × 3 k-points centred on Γ, Gaussian smearing of 0.15 eV extrapolated to zero, and a dipole correction. Sites and saddles were run without spin, unless a test of each found a lower magnetic state. Each site and saddle is converged to 0.03 eV/Å on DFT's own forces, and each saddle's DFT curvature along its path is negative or nearly zero, unless a doubt says otherwise. Forces had an SCF tolerance of 1e-6 eV an atom, which is looser than the default. Each energy had the default, and the program's search for lower electronic states. In a magnetic slab that search keeps the order of the slab's moments.", "r²SCAN+rVV10": "Converged in the same way in the same cell, with a cutoff of 510 eV. rev-vdW-DF2's points didn't give its barriers, so it had a search of its own, from those paths.", "RPBE": "Converged in the same way in the same cell, with a cutoff of 510 eV. Its points began at rev-vdW-DF2's, and it had no search of its own for other sites or paths.", "search": "The learned potential PET-MAD-S v1.6.0 and then PET-OMAD-S v1.0.0, corrected to this case's 21 rev-vdW-DF2 points, proposed the structures. From 9 unlike places it found 2 sites and traced 1 path between sites. Exchange with the surface's atoms isn't covered. Every energy here is DFT's, but which sites a saddle joins, and the stability of each point in other directions, rest on that corrected potential.", "left_out": "The energies have no zero-point or thermal part, and no spin–orbit coupling. The cell is neutral, and the surface has no defects but those named."}, "known_errors": ["Against 87 measured barriers on flat faces, mostly of metals, r²SCAN+rVV10's median error is 26% (0.08 eV), more often too high than too low, which misses our mark of 20%. Between cases that share an adatom or a substrate and differ by over 0.1 eV, it has the right order in 169 of 186 pairs, with a mean error of 47% of the mean difference. The measurements have errors too, and those of different laboratories sometimes differ severalfold. Only 9 of them aren't on metals (Ge(001), Si(001), TiO2(110), graphene), and there the median error is 31% (0.09 eV), or 26% in PBEsol.", "Against 26 measured adsorption energies of metal atoms, nearly all on metals, r²SCAN+rVV10's median error is 26% (0.53 eV; always guessing the measured median gives 15%), and it binds too strongly in 21. That misses our mark of 10%.", "A harder search from other starts, begun on another potential, was made for 19 random cases of this sort (4 slower ones, on the less symmetric faces above all, had not ended, and may do worse). It changed 1 of 18 barriers by over 0.03 eV (+0.12 eV), and 3 more had a value in only one of the searches. Rearranged structures are only met by chance, and it met one over 0.1 eV below the usual search's lowest in 4 of those cases. In one its lowest site was 0.1 eV (3%) lower.", "Thicker or wider slabs of this sort weren't tried with an adatom."], "meanings": "An adsorption energy is from the clean slab and the free atom, and is negative where the atom binds. A barrier for hopping is the highest saddle on the lowest route that was found from the adatom's lowest site to a copy of it, less that site's energy. A structure counts as rearranged, and not as a site, if an atom of the slab has left its place, or if the adatom lies over 2 Å below where it would touch the slab from above (by covalent radii).", "doubts": ["Some of these results are doubtful; see the notes after them."], "energies_eV": {"barrier for hopping, in the easiest direction": {"rev-vdW-DF2": 0.14, "r²SCAN+rVV10": 0.188, "RPBE": 0.134}, "adsorption energy": {"rev-vdW-DF2": -1.727, "r²SCAN+rVV10": -1.845, "RPBE": -1.411}}, "agreement_between_methods": ["The barrier for hopping spans 0.054 eV among these 3 methods, or 35% of their mean size.", "The adsorption energy spans 0.434 eV among these 3 methods, or 26% of their mean size.", "They agree on the sign of each energy that more than one of them gives."], "rates_per_second": {"about": "At 25, 100, 250 and 400 °C, for crossing one copy of that saddle from the site that its barrier counts from, by transition-state theory with no tunnelling or recrossing. Every method takes rev-vdW-DF2's prefactors, which treat the adatom alone, on a held slab, as a quantum harmonic oscillator. The prefactors haven't been checked against measurements, and an error of 0.1 eV in a barrier changes a rate 49-fold at 25 °C and 5.6-fold at 400 °C.", "hopping, in the easiest direction": {"prefactor": "2.3e12, 2.3e12, 2.3e12, 2.3e12 (from vibrations of 1.9, 2.4 and 4.1 THz at the site, and 1.9 and 4.5 THz across the saddle)", "note": "The barrier is under 3 kT from 250 °C in RPBE, and from 400 °C in rev-vdW-DF2. The motion is then no longer by separate hops, and the rate is only a scale.", "rev-vdW-DF2": "9.9e9, 2.9e10, 1.0e11, 2.0e11", "r²SCAN+rVV10": "1.5e9, 6.6e9, 3.5e10, 8.9e10", "RPBE": "1.2e10, 3.5e10, 1.2e11, 2.3e11", "fastest_over_slowest": "8.2, 5.4, 3.3, 2.5"}}, "routes_in_rev-vdW-DF2": {"barrier for hopping, in the easiest direction": "Routes of this height span the whole plane. On the corrected potential one of them has 2 moves, of 3.0 and 3.0 Å, and advances by (3.0, -3.0) Å."}, "sites_and_saddles_in_rev-vdW-DF2": {"lowest site": {"nearest_neighbours_A": "2 W at 3.34, 2 W at 3.40", "height_over_the_clean_slab's_outermost_atom_A": 2.32, "most_displaced_atom_of_the_slab": "N, by 0.04 Å", "adatom's_Bader_charge_e": 0.68, "adatom's_Hirshfeld_moment_muB": 0.0, "change_in_the_work_function_eV": -0.59, "atoms_around_the_adatom_A": "Na 0.00 0.00 0.00; W -1.51 1.51 -2.57; W 1.51 -1.51 -2.57; W 1.50 1.50 -2.65; W -1.50 -1.51 -2.65; N -3.04 0.00 -2.35; N 0.00 3.04 -2.35; N 3.04 0.00 -2.35; N 0.00 -3.04 -2.35"}, "saddle of the hop": {"energy_over_the_lowest_site_eV": 0.14, "nearest_neighbours_A": "1 N at 2.99, 1 W at 3.15, 1 W at 3.25", "height_over_the_clean_slab's_outermost_atom_A": 2.51, "most_displaced_atom_of_the_slab": "N, by 0.09 Å", "adatom's_Bader_charge_e": 0.69, "adatom's_Hirshfeld_moment_muB": 0.0, "change_in_the_work_function_eV": -0.67, "adatom's_rough_share_of_the_motion_along_the_path": 0.99, "atoms_around_the_adatom_A": "Na 0.00 0.00 0.00; N 1.47 -0.20 -2.60; W -0.06 1.32 -2.86; W -0.08 -1.72 -2.76; N -1.58 2.85 -2.54; W 2.98 1.34 -2.77"}, "other site 1": {"energy_over_the_lowest_site_eV": 0.045, "nearest_neighbours_A": "1 N at 2.48, 1 W at 3.36, 2 W at 3.38, 1 W at 3.47", "height_over_the_clean_slab's_outermost_atom_A": 2.33, "most_displaced_atom_of_the_slab": "N, by 0.15 Å", "adatom's_Bader_charge_e": 0.73, "adatom's_Hirshfeld_moment_muB": 0.0, "change_in_the_work_function_eV": -0.54, "atoms_around_the_adatom_A": "Na 0.00 0.00 0.00; N 0.06 -0.06 -2.48; W -1.45 1.45 -2.67; W 1.61 1.49 -2.58; W -1.49 -1.61 -2.58; W 1.56 -1.57 -2.67"}}, "in_the_other_searches": {"r²SCAN+rVV10": {"lowest site": {"nearest_neighbours_A": "1 N at 2.45, 3 W at 3.35, 1 W at 3.36", "size_of_the_adatom's_moment_muB": 0.02}, "saddle of the easiest hop": {"nearest_neighbours_A": "1 N at 3.08, 1 W at 3.14, 1 W at 3.22", "size_of_the_adatom's_moment_muB": 0.01}}}, "clean_surface": {"work_function_eV": {"rev-vdW-DF2": 4.22, "r²SCAN+rVV10": 3.87, "RPBE": 3.7}, "top_layer's_d_band_centre_from_the_Fermi_level_eV": {"rev-vdW-DF2": {"W": -0.22}}, "largest_Hirshfeld_moment_of_an_atom_muB": {"rev-vdW-DF2": 0.0, "r²SCAN+rVV10": 0.42, "RPBE": 0.0}}, "free_atom": {"moment_muB": {"rev-vdW-DF2": 1.0, "r²SCAN+rVV10": 1.0, "RPBE": 1.0}}, "notes_on_the_results": {"doubts": ["The clean slab is magnetic in r²SCAN+rVV10 (up to 0.42 μB on an atom), but not in rev-vdW-DF2 and RPBE. That magnetism may be an error of the functional, which its values then carry."]}, "run_times": ["r²SCAN+rVV10 relaxation of a clean slab (96 atoms): 4,241 s on 16 vCPUs (AMD EPYC).", "rev-vdW-DF2 relaxation of a clean slab, 2 runs (96 atoms): 83 to 609 s each on 16 vCPUs (AMD EPYC).", "search for sites and paths on the learned potential PET-MAD-S v1.6.0 (97 atoms): 298 s on 8 vCPUs (Intel Xeon).", "rev-vdW-DF2 single points that steer the search in the DFT code, 3 runs (97 atoms): 25 to 31 s each on one H100.", "search for sites and paths on the learned potential PET-OMAD-S v1.0.0, corrected to the DFT points so far, 4 runs (97 atoms): 153 to 265 s each on 8 vCPUs (AMD EPYC, Intel Xeon).", "rev-vdW-DF2 points that settle a minimum, and its search for lower states, in the DFT code, 2 runs (97 atoms): 49 to 57 s each on one H100.", "rev-vdW-DF2 points that settle a saddle, and its search for lower states, in the DFT code (97 atoms): 50 s on one H100.", "rev-vdW-DF2 single point of a clean slab, with the search for lower states, in the DFT code (96 atoms): 494 s on 16 vCPUs (AMD EPYC).", "rev-vdW-DF2 states of a free atom in the DFT code (1 atoms): 24 s on 8 vCPUs (AMD EPYC).", "rev-vdW-DF2 single points for the adatom's vibrations in the DFT code, 2 runs (97 atoms): 28 to 36 s each on one H100.", "r²SCAN+rVV10 single point of a clean slab, with the search for lower states, in the DFT code (96 atoms): 2,862 s on 16 vCPUs (AMD EPYC).", "r²SCAN+rVV10 states of a free atom in the DFT code (1 atoms): 128 s on 8 vCPUs (Intel Xeon).", "r²SCAN+rVV10 points that settle a minimum, and its search for lower states, in the DFT code, 2 runs (97 atoms): 128 to 146 s each on one H100.", "r²SCAN+rVV10 points that settle a saddle, and its search for lower states, in the DFT code (97 atoms): 108 s on one H100.", "r²SCAN+rVV10 single points that steer the search in the DFT code, 4 runs (97 atoms): 30 to 46 s each on one H100.", "RPBE relaxation of a clean slab, 2 runs (96 atoms): 103 to 472 s each on 16 vCPUs (AMD EPYC).", "RPBE single point of a clean slab, with the search for lower states, in the DFT code (96 atoms): 574 s on 16 vCPUs (AMD EPYC).", "RPBE states of a free atom in the DFT code (1 atoms): 34 s on 8 vCPUs (Intel Xeon).", "RPBE points that settle a minimum, and its search for lower states, in the DFT code, 2 runs (97 atoms): 42 to 43 s each on one H100.", "RPBE points that settle a saddle, and its search for lower states, in the DFT code (97 atoms): 57 s on one H100."]}